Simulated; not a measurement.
{"formula": "MgPd4Pt3", "space_group": "C2/m", "property": "plasma frequency and Fermi velocity", "method": {"name": "r²SCAN", "program": "The DFT code and BoltzTraP2 26.3.1", "known_error": "In our tests on 28 metals, its plasma frequencies missed the measured ones by 13% in the median and were mostly too high, most of all in the magnets Fe and FeSn, at 1.7 and 2.6 times the measured."}, "notes": ["BoltzTraP2 interpolated the bands from 10488 irreducible k-points. The sums over the Fermi surface are at 300 K, without spin–orbit coupling. The plasma frequency is Drude's, unscreened. All electrons are taken to have one mean free path λ, which isn't calculated. Correlations that make electrons heavier are left out."], "values": {"plasma_frequency_eV": 3.44, "rms_fermi_velocity_1e5_m_per_s": 2.27, "resistivity_times_mean_free_path_1e-16_ohm_m2": 11.4, "lowest_plasma_frequency_eV": 3.15, "highest_plasma_frequency_eV": 3.68, "resistivity_times_mean_free_path_along_best_axis_1e-16_ohm_m2": 10.5, "resistivity_times_mean_free_path_along_worst_axis_1e-16_ohm_m2": 12.9}, "structure": {"cell": {"a": 8.669, "b": 3.966, "c": 7.956, "beta": 117.65}, "sites": [["Mg", "2a", 0, 0, 0], ["Pd", "4i", 0.247, 0, 0.3724], ["Pd", "4i", 0.2519, 0, 0.8747], ["Pt", "2c", 0, 0, 0.5], ["Pt", "4i", 0.4977, 0, 0.2495]], "relaxed_in": "r²SCAN", "starting_structure": "a calculated one from the Alexandria database"}, "ground_state": {"method": "r²SCAN", "program": "dft", "energy_above_hull_meV_per_atom": 62, "magnetic_order": "none"}, "notes_on_the_results": {"notes": ["The plasma frequency is 3.68 eV at 16° from c, 3.48 along b and 3.15 at 16° from the normal to the bc plane, with a root mean square of 3.44. On their own k-mesh, these sums have 1.34 states per eV and atom at the Fermi level.", "The resistivity times λ is 10.5 × 10⁻¹⁶ Ω m² at 6° from c, 11.2 along b and 12.9 at 6° from the normal to the bc plane, with a harmonic mean of 11.4."]}, "run_times": {"this_property": ["r²SCAN single point with band energies, 22 runs (8 atoms, 400 k-points): from 10 s (bands at 163 k-points) to 32 s (bands at 1,048 k-points) on 16 vCPUs, summing to 6.6 min.", "BoltzTraP2, band interpolation and Boltzmann transport, 3 runs (8 atoms): from 6 s (8 bands, 163 irreducible k-points) to 10 s (9 bands, 1,363 irreducible k-points) on 4 vCPUs (AMD EPYC), summing to 23 s.", "BoltzTraP2, band interpolation and Boltzmann transport, 2 runs (8 atoms, 9 bands): 75 s (3,727 irreducible k-points) and 5.9 min (10,488 irreducible k-points) on 32 vCPUs (AMD EPYC).", "Together these used 5.6 vCPU-hours."]}}